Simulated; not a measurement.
{"formula": "Ag8Se2S", "space_group": "Cm", "property": "spin–orbit splittings at the band edges", "method": {"name": "r²SCAN with spin–orbit coupling", "program": "dft", "known_error": "In our tests on 11 semiconductors with no atom heavier than tellurium, r²SCAN's split-off energies were typically 5% under the measured ones (in Carrier and Wei, arXiv:cond-mat/0403409), while its gaps are usually too narrow, and its spin splittings have had only one test against measurement (Sakano et al., arXiv:1205.3005)."}, "notes": ["The bands, and so the gap, were made self-consistent with spin–orbit coupling, with no atom moved.", "Coordinates of k are in the reciprocal axes of the conventional cell.", "The remaining notes are on the crystal's structure and ground state.", "r²SCAN puts Cu's and Ag's filled d levels too high, so such a compound's gap is typically 0.6 to 1.1 eV too narrow, and can close."], "structure": {"cell": {"a": 6.673, "b": 13.489, "c": 5.463, "beta": 118.77}, "sites": [["Ag", "2a", 0, 0, 0], ["Ag", "2a", 0.1981, 0, 0.5799], ["Ag", "4b", 0.0094, 0.328, 0.8494], ["Ag", "4b", 0.0265, 0.1879, 0.2703], ["Ag", "4b", 0.4213, 0.1029, 0.3026], ["Se", "4b", 0.3682, 0.3421, 0.6406], ["S", "2a", 0.5981, 0, 0.0327]], "relaxed_in": "r²SCAN", "starting_structure": "a calculated one from the Alexandria database"}, "values": {"r²SCAN_gap_without_the_coupling_eV": 0.25, "r²SCAN_gap_with_the_coupling_eV": 0.22, "valence_top_at": "near k = (0.45, 0.01, 0.12)", "conduction_bottom_at": "near k = (0.34, 0, −0.23)", "valence_spin_splitting_meV": 34, "conduction_spin_splitting_meV": 13}, "ground_state": {"method": "r²SCAN", "program": "dft", "energy_above_hull_meV_per_atom": 83, "magnetic_order": "none"}, "notes_on_the_results": {"notes": ["Without the coupling, neither edge is a threefold level that lies clear of the other bands, so no split-off energy is given.", "Spins at the valence edge: the band's two branches lie 34 meV apart, with their spins along [0 1 0]. The edge is a valley away from the k-points at which time reversal makes them meet, so it has no linear coefficient. Of such points the band comes nearest to the edge at the zone-boundary point k = (0.5, 0.5, 0), 15 meV lower, near which its branches part by 2αk, with α of 0.07 eV Å roughly along [1 1 −2], under 0.05 roughly along [2 0 3], and next to nothing at right angles to both.", "Spins at the conduction edge: the band's two branches lie 13 meV apart, with their spins along [0 1 0]. The edge is a valley away from the k-points at which time reversal makes them meet, so it has no linear coefficient. Of such points the band comes nearest to the edge at the zone-boundary point k = (0.5, 0.5, −0.5), 45 meV higher, near which its branches part by 2αk, with α of 0.19 eV Å roughly along [1 −3 2], 0.10 roughly along [1 0 2], and next to nothing at right angles to both."]}, "run_times": {"this_property": ["r²SCAN+SOC single point with band energies (11 atoms, 75 k-points, with a search for the band edges over many further k-points): 36 s on 16 vCPUs (AMD EPYC)."]}}